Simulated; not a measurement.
{"title": "A matched pair for the selective deposition of Mo: Mo(CO)₆, with BuCCH as the inhibitor, on Mo(110) and on Si₃N₄", "precursor": "Mo(CO)₆ [hexacarbonylmolybdenum]", "inhibitor": "BuCCH [1-hexyne]", "co-reactant": "H₂ [hydrogen]", "series": ["Selective deposition: Mo(CO)₆ [hexacarbonylmolybdenum], after each inhibitor, on two surfaces. The first is bare Mo(110), and the second is amorphous Si₃N₄ with 4.3 NH₂ and 4.3 NH per nm²"], "method": "Plane-wave PAW DFT, on periodic slabs. Learned potentials quenched any glass and proposed the poses and paths, and r²SCAN+rVV10 refined the lowest, so it gives the structures, bond lengths and charges. The other functionals' energies are single points on those structures, with hybrids only where the slab has a gap. A lower pose or path may exist, and only a few sorts of first reaction were searched. On a layer those were up to three sorts at what is left of the surface, and one attack on the inhibitor.", "known_errors": "Such calculations failed our test of whether they predict a measured selectivity. A kinetic rule, which we fixed beforehand, turned their energies into a call of growth on one surface, on the other, or with no selectivity. It was right for 22 of 50 published cases (44%), where always saying “no selectivity” is right for 25. Of the 25 selective cases it got 6 and had 3 backwards, and it called 9 of the other 25 selective. Where all the functionals agreed it was right for 19 of 38. On 24 further cases it got 11, as does that same guess. This tests the slabs, the energies and that rule together, and says nothing of any one energy's accuracy. The simpler comparisons of rates that are given here weren't tested themselves, and neither they nor the methods' agreement should be read as a forecast of whether or where a film grows. Each surface is one small, ideal patch, which is taken to stay as it is. A rate is that of the most reactive site that was found, however scarce, so a face with few such sites can seem as reactive as one with many. Steps, grain boundaries, dirt, later reactions, the precursor's decomposition in the gas and the growth of nuclei are left out, so a ratio of first steps' rates isn't a film's selectivity. This method's transition states missed our check against measurements: r²SCAN+rVV10 put 18 of 19, mostly of small molecules on silicon and metals, lower against the gas than experiments do, and was off by 0.38 eV on average (76% of their mean size, or 3.7 decades in a rate at 250 °C), and rev-vdW-DF2 by 0.30 eV (59%). A second check judged r²SCAN+rVV10's mean errors by pass marks that we fixed beforehand. Its measurements are mostly of small molecules, and its desorptions mostly of weakly bound ones, near 200 K. The 55 free-energy barriers to desorption from metals were 22% off, mostly too high, which passes, but is no better than guessing one value for all (rev-vdW-DF2 was 30% off, mostly too low, and misses). Without Au and Ag r²SCAN+rVV10's error is 32%, which would miss. The 31 on bare oxides and graphite were 18% off, which passes (rev-vdW-DF2 was 29% off, and misses). The 20 prefactors of desorption were 1.5 decades off, mostly too high, which only just passes, but is no better than guessing one value for all. The 16 free-energy barriers to a first reaction on metals were 26% off, mostly too low, which misses (rev-vdW-DF2 was 26% off, mostly too low, and misses). The 14 free-energy barriers to a layer's decomposition on metals were 51% off, mostly too high, which misses, and is no better than guessing one value for all (rev-vdW-DF2 was 50% off, and misses). The worst was four times too high, in a perfect layer that left its fragments no free site, and 3 more layers gave no value. The 10 chances that a precursor reacts at a collision were 4.2 decades off, too high in 8, which misses, and is no better than guessing one value for all (rev-vdW-DF2 was 4.0 decades off, too high in 8, and misses). About half of those references are our estimates from the dose that saturates a face, whereas the calculation is for its best site. The 12 chances that H₂ or CH₄ reacts at a collision with a metal were 1.6 decades off, too high in 12, which passes (rev-vdW-DF2 was 1.0 decades off, too high in 10, and passes). The 43 full layers' densities were 27% off, which misses. On metals the outcome was right for 42 of 43 molecules that react on heating, and 18 of 27 that leave whole, which misses. Another 5 of its slowest cases hadn't ended. No rate was checked for a precursor of Mo, Ru or Hf, on a native oxide, or for any precursor on a layer. The Si₃N₄ slab isn't in its lowest form. The values here count from the slab as it was prepared, unless they say otherwise.", "definitions": "Energies are electronic ones, in eV, with no zero-point term. A binding energy, a top and a reaction energy count from the surface and the molecule apart, and are negative where they lie lower. A reaction's top is its highest saddle, or what stands in for one, and its products may lie higher still. Its barrier is that top above the whole molecule's bound state, as it's given. No barrier was searched between that state and the gas or a path's start, so the desorption barrier is taken as the binding's size. A reaction's values are those of the site where its path was followed, and its product may lie lower at another. A table of the fastest reaction's rates takes each method's own fastest at each temperature. But on a layer each reaction's way in from the gas was followed too, and gives the top where it's the harder step. A layer's loss counts from the intact layer, with any co-reactant apart. It's that of one of the better-held molecules, so a weaker one may go sooner, and the last ones later. A method that has no value for it is given r²SCAN+rVV10's in the fates. Those and the uptakes are a freshly dosed layer's, before any co-reactant. A star marks what is bound to the surface, and ·H a molecule or ligand that has taken up a hydrogen.", "rates": {"about": "Rates are by transition-state theory, from each named method's energies on r²SCAN+rVV10's structures, with a value for each temperature. The spread is the range of the methods' logarithms. rev-vdW-DF2 and optB88-vdW are close kin, so their agreement shows little. Gases are ideal, with their translation, rigid rotation, symmetry number and spin. Calculated vibrations are r²SCAN+rVV10's harmonic ones, of the whole molecule and of the surface's light atoms that it engages. A small imaginary one counts as real, and any under 50 cm⁻¹ is raised to that. Estimated vibrations come from a rule of ours, which turns a gas's rigid motions into soft vibrations and is fitted to calculated ones, so their prefactors are only typical ones. On 919 calculated states, most of them outside that fit, it misses the free energy's thermal part by 12% on average (about 13-fold in a rate at 280 °C), and by far more with bulky ligands, so it's shifted to match a like calculated state where there is one. For a bulky precursor that is bonded or reacting on an insulator's layer, that shift instead comes from fits of ours to how tightly its structure is held, made on about 4,000 calculated states. With each face left out in turn, they miss those states' thermal part by 5% on average (about threefold in a rate at 250 °C). They're less sure in the most crowded states, and at a top that is no saddle. On a conductor's layer the same fits are used, and are less sure, since they were made on insulators. They're corrected there by half of their mean miss on the clean face, for that precursor or else for others. Every site is taken to cover 0.2 nm², to match the calculated one, to ignore its neighbours and to trap each molecule that strikes it while it's empty. Desorption follows from that by detailed balance. “At once” marks a constant over kT/h, about 10¹³ s⁻¹, where this theory fails and no spread is given. A reaction's rate is how fast an unreacted site is converted for good, if that were its only reaction. A product can fall back until its by-product leaves, or until a further step uses it up, which is assumed to take a second. Only the time that a site spends unreacted is counted, so a rate can exceed that step's. A layer's group that leaves as a molecule counts as lost only once it's in the gas. An H atom that splits off an arriving molecule on a metal is assumed not to return. The rate includes the wait for a molecule, so it can't exceed the collisions, and methods that all reach that limit may still differ on the barrier. Tunnelling, other conformers and a weakly bound molecule's free gliding are left out, so the spread isn't the whole error. These are single steps on an ideal face, and not rates of growth.", "celsius": [150, 250, 350], "pressures_Pa": {"precursor": 10, "inhibitor": 100, "co-reactant": 100}}, "surfaces": {"Mo(110)": {"is": "bare Mo(110)", "work_function_eV": {"r²SCAN+rVV10": 4.74}}, "Si₃N₄": {"is": "amorphous Si₃N₄ with 4.3 NH₂ and 4.3 NH per nm²", "note": "This is one patch of 1.2 nm² of one glass, whose sites differ from each other and from other patches'. Its top has tetrahedra that share an edge, which may be unusually reactive.", "slab's_band_edges_from_the_vacuum_eV": {"r²SCAN+rVV10": {"highest_filled": -4.53, "lowest_empty": -0.76}, "HSE06-D3(BJ)": {"highest_filled": -5.15, "lowest_empty": -0.75}}}}, "precursor_on_the_clean_surfaces": {"Mo(110)": {"doubts": ["Some of these results are doubtful; see the notes after them."], "whole_molecule": {"held_by": "9 bonds between its C and the face's Mo, 4 bonds between its Mo and the face's Mo and 5 bonds between its O and the face's Mo", "shortest_distances_Å": {"its C to the face's Mo": 2.02, "its Mo to the face's Mo": 2.69, "its O to the face's Mo": 2.12}, "its_most_stretched_bond": "Mo–C, by 22%", "bader_charge_of_the_bound_molecule_e": -3.18, "binding_energy_eV": {"r²SCAN+rVV10": -5.35, "rev-vdW-DF2": -4.77, "optB88-vdW": -4.51, "spread": "0.84 eV (16%)"}, "vibrations": "calculated", "desorption": {"log10_prefactor_per_second_at_250_C": 20.0, "log10_rate_constant_per_second": {"r²SCAN+rVV10": [-44.3, -32.0, -23.7], "rev-vdW-DF2": [-37.4, -26.4, -19.0], "optB88-vdW": [-34.3, -23.9, -16.9], "spread": [10.0, 8.1, 6.8]}}}, "fastest_reaction_by_r²SCAN+rVV10_at_250_C": {"equation": "Mo(CO)₆ → Mo(CO)₅* + CO*", "doubts": ["Some of these results are doubtful; see the notes after them."], "sort": "scission of its Mo–CO bond", "lengths_at_its_top_Å": {"Mo–C, parting": 2.7}, "bader_charge_of_the_gas's_atoms_at_its_end_e": -3.06, "reaction_energy_eV": {"r²SCAN+rVV10": -5.92, "rev-vdW-DF2": -5.3, "optB88-vdW": -5.03, "spread": "0.89 eV (15%)"}, "vibrations": "calculated", "log10_prefactor_per_second_at_250_C": 12.5, "notes_on_the_results": {"doubts": ["One of its bonds parts where no saddle was located, so its saddle is that of another stage.", "Its reaction energy is that of a lower form of the product, to which no way was calculated."]}}, "notes_on_the_results": {"doubts": ["The bound molecule has a bond far longer than in the gas (Mo–C, by 22%), so it's only loosely called whole."]}}, "Si₃N₄": {"whole_molecule": {"held_by": "1 hydrogen bond between its O and the face's H", "shortest_distances_Å": {"its O to the face's H": 2.25}, "bader_charge_of_the_bound_molecule_e": -0.04, "binding_energy_eV": {"r²SCAN+rVV10": -0.55, "rev-vdW-DF2": -0.41, "optB88-vdW": -0.62, "HSE06-D3(BJ)": -0.67, "ωB97M-V": -0.6, "spread": "0.26 eV (47%)"}, "vibrations": "calculated", "desorption": {"log10_prefactor_per_second_at_250_C": 16.8, "log10_rate_constant_per_second": {"r²SCAN+rVV10": [11.6, 12.6, "at once"], "rev-vdW-DF2": ["at once", "at once", "at once"], "optB88-vdW": [10.7, 11.9, 12.7], "HSE06-D3(BJ)": [10.1, 11.4, 12.3], "ωB97M-V": [10.9, 12.1, 12.8]}}}, "fastest_reaction_by_r²SCAN+rVV10_at_250_C": {"equation": "Mo(CO)₆ → Mo(CO)₅* + CO", "sort": "loss of its CO to the gas", "lengths_at_its_top_Å": {"Mo–C, parting": 2.66, "Mo–N, forming": 2.89}, "reaction_energy_with_the_by_product_in_the_gas_eV": {"r²SCAN+rVV10": -0.04, "rev-vdW-DF2": 0.04, "optB88-vdW": -0.15, "HSE06-D3(BJ)": -0.2, "ωB97M-V": -0.19, "spread": "0.24 eV"}, "desorption_barrier_of_the_by_product_eV": {"r²SCAN+rVV10": 0.32, "rev-vdW-DF2": 0.29, "optB88-vdW": 0.37, "HSE06-D3(BJ)": 0.35, "ωB97M-V": 0.32, "spread": "0.08 eV (25%)"}, "vibrations": "calculated", "log10_prefactor_per_second_at_250_C": 12.6}, "other_reactions": [{"equation": "Mo(CO)₆ → MoC₆O₆(NH₂)*, with what it took from the face in brackets", "doubts": ["Some of these results are doubtful; see the notes after them."], "r²SCAN+rVV10": {"reaction_energy_eV": -0.6}, "notes_on_the_results": {"doubts": ["Its reaction energy is that of a lower form of the product, to which no way was calculated."]}}]}}, "inhibitor_on_the_clean_surfaces": {"Mo(110)": {"whole_molecule": {"held_by": "6 bonds between its C and the face's Mo", "shortest_distances_Å": {"its C to the face's Mo": 2.14}, "its_most_stretched_bond": "C–C, by 18%", "bader_charge_of_the_bound_molecule_e": -1.24, "binding_energy_eV": {"r²SCAN+rVV10": -4.65, "rev-vdW-DF2": -4.26, "optB88-vdW": -4.13, "spread": "0.52 eV (11%)"}, "vibrations": "calculated", "desorption": {"log10_prefactor_per_second_at_250_C": 19.2, "log10_rate_constant_per_second": {"r²SCAN+rVV10": [-36.0, -25.5, -18.3], "rev-vdW-DF2": [-31.4, -21.7, -15.2], "optB88-vdW": [-29.9, -20.5, -14.2], "spread": [6.1, 5.0, 4.1]}}}, "fastest_reaction_by_r²SCAN+rVV10_at_250_C": {"equation": "BuCCH → C₆H₉* + H*, by C–H scission", "doubts": ["Some of these results are doubtful; see the notes after them."], "sort": "scission of its C–H bond", "lengths_at_its_top_Å": {"C–H, parting": 1.4}, "bader_charge_of_the_gas's_atoms_at_its_end_e": -1.86, "reaction_energy_eV": {"r²SCAN+rVV10": -4.71, "rev-vdW-DF2": -4.28, "optB88-vdW": -4.14, "spread": "0.57 eV (12%)"}, "vibrations": "calculated", "log10_prefactor_per_second_at_250_C": 13.4, "notes_on_the_results": {"doubts": ["By r²SCAN+rVV10 at 250 °C its H could return within a second, so its rate holds only if that H is carried off."]}}}, "Si₃N₄": {"whole_molecule": {"held_by": "no bond or hydrogen bond, going by distances", "shortest_distances_Å": {"its H to the face's N": 2.19}, "bader_charge_of_the_bound_molecule_e": -0.01, "binding_energy_eV": {"r²SCAN+rVV10": -0.79, "rev-vdW-DF2": -0.71, "optB88-vdW": -0.87, "HSE06-D3(BJ)": -0.87, "ωB97M-V": -0.83, "spread": "0.16 eV (20%)"}, "vibrations": "calculated", "desorption": {"log10_prefactor_per_second_at_250_C": 17.2, "log10_rate_constant_per_second": {"r²SCAN+rVV10": [8.9, 10.5, 11.6], "rev-vdW-DF2": [10.0, 11.4, 12.3], "optB88-vdW": [8.0, 9.8, 11.0], "HSE06-D3(BJ)": [8.0, 9.8, 11.0], "ωB97M-V": [8.5, 10.2, 11.3], "spread": [2.0, 1.6, 1.3]}}}, "fastest_reaction_by_r²SCAN+rVV10_at_250_C": {"equation": "BuCCH → C₆H₉* + H*, by C–H scission, opening one of the face's Si–N bonds", "sort": "scission of its C–H bond", "lengths_at_its_top_Å": {"C–H, parting": 2.02, "N–Si, parting": 1.9, "H–N, forming": 1.02, "C–Si, forming": 2.63}, "bader_charge_of_the_gas's_atoms_at_its_end_e": -0.46, "reaction_energy_eV": {"r²SCAN+rVV10": -0.55, "rev-vdW-DF2": -0.46, "optB88-vdW": -0.62, "HSE06-D3(BJ)": -0.58, "ωB97M-V": -0.5, "spread": "0.16 eV (29%)"}, "vibrations": "calculated", "log10_prefactor_per_second_at_250_C": 12.1}, "other_reactions": [{"equation": "N–H* + BuCCH → N–(BuCCH·H)*", "r²SCAN+rVV10": {"reaction_energy_eV": -1.89}}, {"equation": "NH₂* + BuCCH → C₆H₉* + NH₃", "r²SCAN+rVV10": {"reaction_energy_with_the_by_product_in_the_gas_eV": 0.01}}, {"equation": "BuCCH → C₆H₁₀*, with new covalent bonds", "r²SCAN+rVV10": {"reaction_energy_eV": -1.77}}]}}, "inhibitor_layers": {"Mo(110)": {"form": "a layer of C₆H₉ from BuCCH, held by C–Mo bonds (BuCCH → C₆H₉* + ½ H₂)", "molecules_in_the_cell": 9, "molecules_per_nm2": 5.9, "height_Å": 7.6, "bonds_to_the_face": {"C–Mo": {"for_each_molecule": 5.7, "mean_Å": 2.21}}, "share_of_the_face_hidden_from_above": 0.99, "widest_opening_from_above_Å": 0.6, "widest_opening_with_one_missing_Å": 0.6, "energy_of_adding_the_first_eV": {"r²SCAN+rVV10": -3.98, "rev-vdW-DF2": -3.68, "optB88-vdW": -3.56, "spread": "0.42 eV (11%)"}, "loss_by_H₂": {"equation": "C₆H₉* + H₂ → BuCCH + H*", "doubts": ["Some of these results are doubtful; see the notes after them."], "note": "Its top isn't given, as no sound one was located.", "reaction_energy_with_the_by_product_in_the_gas_eV": {"r²SCAN+rVV10": 2.37, "rev-vdW-DF2": 2.15, "optB88-vdW": 2.24, "spread": "0.22 eV (9%)"}, "vibrations": "calculated", "log10_rate_per_molecule_per_second": {"r²SCAN+rVV10": [-22.7, -14.6, -9.7], "rev-vdW-DF2": [-18.9, -11.7, -7.8], "optB88-vdW": [-19.3, -12.2, -8.5], "spread": [3.8, 2.9, 1.9]}, "notes_on_the_results": {"doubts": ["One of its bonds parts where no saddle was located, so its saddle is that of another stage.", "This is of H₂'s binding. No bound state of the whole molecule was found.", "The layer is crowded, in that its weakest molecule gains 1.8 eV less than a lone one in r²SCAN+rVV10. Any one molecule's loss can relieve that, so a fast loss may only thin the layer."]}}}, "Si₃N₄": {"no_layer": "No layer was built, since by r²SCAN+rVV10 the whole molecule leaves within a second even at 100 °C, and no reaction that was found would leave a lasting product within an hour at 1 kPa and up to 400 °C."}}, "precursor_on_a_full_layer": {"Mo(110)": {"not_searched": ["No attack on the inhibitor was searched, since none of the usual sorts suits it and this precursor."], "whole_molecule": {"held_by": "no bond or hydrogen bond, going by distances", "shortest_distances_Å": {"its O to an inhibitor's H": 2.66}, "height_of_its_Mo_above_the_undisturbed_layer's_highest_heavy_atom_Å": 3.6, "bader_charge_of_the_bound_molecule_e": -0.02, "binding_energy_eV": {"r²SCAN+rVV10": -0.35, "rev-vdW-DF2": -0.27, "optB88-vdW": -0.45, "spread": "0.18 eV (51%)"}, "vibrations": "estimated", "desorption": {"log10_rate_constant_per_second": {"r²SCAN+rVV10": ["at once", "at once", "at once"], "rev-vdW-DF2": ["at once", "at once", "at once"], "optB88-vdW": [12.3, "at once", "at once"]}}}}}, "precursor_on_a_layer_with_one_molecule_missing": {"Mo(110)": {"whole_molecule": {"held_by": "no bond or hydrogen bond, going by distances", "shortest_distances_Å": {"its O to an inhibitor's H": 2.41}, "height_of_its_Mo_above_the_undisturbed_layer's_highest_heavy_atom_Å": 2.1, "bader_charge_of_the_bound_molecule_e": -0.03, "binding_energy_eV": {"r²SCAN+rVV10": -0.45, "rev-vdW-DF2": -0.34, "optB88-vdW": -0.6, "spread": "0.26 eV (58%)"}, "vibrations": "estimated", "desorption": {"log10_rate_constant_per_second": {"r²SCAN+rVV10": [12.4, "at once", "at once"], "rev-vdW-DF2": ["at once", "at once", "at once"], "optB88-vdW": [10.5, 11.7, 12.4]}}}, "reactions": "No attack on the inhibitor was searched, since none of the usual sorts suits it and this precursor. The products of scission of its Mo–CO bond didn't keep their bonds as DFT relaxed them."}}, "comparison": {"about": "These are calculated steps on ideal slabs, and no forecast of whether or where a film grows, even where the methods agree. A rule that we built on such steps called 22 of 50 published cases of selective deposition rightly (44%), where always saying “no selectivity” gets 25. What follows comes from the same states as the rates above. The precursor's uptake is how often an empty site gains it for at least a second. Where the bound molecule stays that long, every collision is assumed to count, less any that a calculated saddle before that state turns back. Otherwise it's the collisions times the chance of its likeliest reaction that leaves its central atom there. It has a range where a product can fall back or carry that atom off, or where the whole molecule, if it ignored its neighbours, would fill most sites but leaves within a second, as the further step that uses that state up takes a second or no time. Where r²SCAN+rVV10 has a by-product leave within that second, its calculated exit is the further step, and gives no range. By our own criterion the inhibitor stays where a lone molecule takes the layer's form within 100 s at 100 Pa, and then can't return to the gas within a second. A form that loses an H to a metal, or an acidic one to a bare metallic nitride's N or a metal's adsorbed O (whose hop to the metal is assumed), stays instead unless it's over 0.2 eV uphill in free energy, with that H adsorbed or gone as H₂ at 0.1 Pa, and always where we lack the H's energy. The layer is then taken to be complete, unless heat removes one of its molecules, or takes one over the top of a scission on a metal (other than a β hydrogen's), within a second, which may only thin it, and the precursor then has no rate. Nor has it where a form that wouldn't last crosses such a top, or loses one of two fragments other than H, sooner than it returns to the gas. Otherwise, where no form stays the surface is taken to be clean, though a few molecules may still break there, and where only another form does, whose layer wasn't calculated, the precursor has no rate. A layer is full by our own cut-off on what a further molecule gains, and a missing molecule's site is as it was before the inhibitor came. Further bonds, cross-links and reactions of a molecule's leftover ligands are left out, and only a few sorts of loss were searched. A form that has given off a by-product is assumed not to return, though on a hydroxylated oxide it might, by taking a neighbouring OH's proton.", "the_inhibitor's_fate": {"Mo(110)": {"note": "These leave out its decomposition, which has no calculated rate.", "r²SCAN+rVV10": ["stays unless it decomposes", "stays unless it decomposes", "stays unless it decomposes"], "rev-vdW-DF2": ["stays unless it decomposes", "stays unless it decomposes", "stays unless it decomposes"], "optB88-vdW": ["stays unless it decomposes", "stays unless it decomposes", "stays unless it decomposes"]}, "Si₃N₄": {"r²SCAN+rVV10": ["reacts too slowly to stay", "reacts too slowly to stay", "reacts too slowly to stay"], "rev-vdW-DF2": ["reacts too slowly to stay", "reacts too slowly to stay", "reacts too slowly to stay"], "optB88-vdW": ["reacts too slowly to stay", "reacts too slowly to stay", "reacts too slowly to stay"], "HSE06-D3(BJ)": ["reacts too slowly to stay", "reacts too slowly to stay", "reacts too slowly to stay"], "ωB97M-V": ["reacts too slowly to stay", "reacts too slowly to stay", "reacts too slowly to stay"]}}, "log10_of_the_precursor's_uptake_on_Mo(110)_over_that_on_Si₃N₄": {"without the inhibitor": {"r²SCAN+rVV10": [11.8, 10.3, 9.3], "rev-vdW-DF2": [13.2, 11.5, 10.3], "optB88-vdW": [10.4, 9.2, 8.4], "spread": [2.8, 2.3, 1.9]}}, "at_250_C": {"the inhibitor": "By r²SCAN+rVV10, on Mo(110) the inhibitor stays unless it decomposes, and on Si₃N₄ it reacts too slowly to stay. On Mo(110) no rate is given for the layer's loss by heat. The film's own surface is like Mo(110), so in this model further doses of the inhibitor would fare on the film as they do there.", "without the inhibitor": "By r²SCAN+rVV10, on Mo(110) the precursor binds by 5.4 eV and stays, and is assumed to be taken up at every collision, which is an upper limit, as any barrier on its way in is left out. On Mo(110) its bound state already has a bond far longer than in the gas, and so is partly reacted. On Si₃N₄ the precursor is taken up by reacting (Mo(CO)₆ → Mo(CO)₅* + CO), at about 10^-6 s⁻¹. Its calculated uptake is at least tenfold faster on Mo(110) by all 3 methods."}}, "run_times": {"about": "Measured hours of all the calculations that this pair draws on, most of which other records share. A card is a GPU.", "programs": ["dft", "dft", "PET-MAD-S 1.6.0", "simple-dftd3 1.7"], "r²SCAN+rVV10": {"core_hours": 1415.0}, "rev-vdW-DF2": {"core_hours": 196.7}, "optB88-vdW": {"core_hours": 153.13}, "HSE06-D3(BJ)": {"core_hours": 14.07, "card_hours": 0.05}, "ωB97M-V": {"core_hours": 49.15, "card_hours": 0.09}, "searches, and other runs": {"core_hours": 477.32, "card_hours": 0.25}}}